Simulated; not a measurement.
{"formula": "Pd2US4", "space_group": "I4_1/a", "property": "effective masses", "method": {"name": "r²SCAN without spin–orbit coupling or phonons, as the bare bands' conductivity masses, averaged over each edge's carriers at 300 K", "program": "The DFT code and BoltzTraP2 26.3.1"}, "notes": ["A carrier's mass is the harmonic mean over directions.", "The distance to the next band is the least at one k-point, among the states within 0.1 eV of the edge.", "A density-of-states mass is that of one band with both spins which would hold as many carriers.", "The moments are held in their order, which a real crystal may have lost at 300 K. Another order, even of nearly the same energy, can halve or double a heavy mass.", "In reality an actinide's 5f bands are much changed by spin–orbit coupling and by correlation, which are left out, so the figures for any edge that is made of them are only a rough guide.", "Coordinates of k are in the reciprocal axes of the conventional cell.", "The remaining notes are on the crystal's structure and ground state.", "A partly filled 5f shell has several states in r²SCAN, and a calculation can end in one that is up to 0.1 eV per atom above the lowest, with another gap and another ranking of the magnetic orders.", "The ground state's moments on uranium are the spins alone, without the orbital moments that spin–orbit coupling brings. The real moments on uranium, and their order, may be quite different, or they may vanish.", "r²SCAN puts the filled 5f levels of uranium too high and the empty ones too low, so the real gap may be much wider than r²SCAN's.", "The ground state's two gaps alone don't show whether spin–orbit coupling has inverted the bands.", "With spin–orbit coupling a gap in r²SCAN is usually too narrow, unless the bands are inverted, so it needn't be nearer the real one than the gap without.", "r²SCAN can choose the wrong magnetic order, or give one to a crystal that really has none."], "caution": "Some of these results are doubtful; see the notes after them.", "values": {"electron_mass_mₑ": 11, "electron_masses_by_direction_mₑ": {"in the ab plane": 10, "along c": 15}, "electron_density_of_states_mass_mₑ": 18, "effective_density_of_conduction_states_at_300_K_per_cm3": 2e+21, "conduction_bottom_at": "near k = (0.3, 0.19, 1)", "distance_to_the_next_conduction_band_of_its_spin_eV": 0.0, "distance_to_the_conduction_bottom_of_the_other_spin_eV": 0.02, "hole_mass_mₑ": 14, "hole_masses_by_direction_mₑ": {"in the ab plane": 14, "along c": 13}, "hole_density_of_states_mass_mₑ": 10, "effective_density_of_valence_states_at_300_K_per_cm3": 8.5e+20, "valence_top_at": "near k = (0.3, 0.19, 1)", "distance_to_the_next_valence_band_of_its_spin_eV": 0.0, "distance_to_the_valence_top_of_the_other_spin_eV": 0.46}, "structure": {"origin_choice": 2, "cell": {"a": 6.792, "c": 11.876}, "sites": [["Pd", "8c", 0, 0, 0], ["U", "4b", 0, 0.25, 0.625], ["S", "16f", 0.1505, 0.0516, 0.8242]], "relaxed_in": "r²SCAN", "starting_structure": "a calculated one from the Materials Project"}, "ground_state": {"method": "r²SCAN", "program": "dft", "energy_above_hull_meV_per_atom": 7, "magnetic_order": "ferromagnetic"}, "notes_on_the_results": {"notes": ["HSE06 puts the conduction bottom at Γ, so the electrons' masses may differ from these.", "HSE06 puts the valence top at Γ, so the holes' masses may differ from these.", "The gap of these bands, 0.63 eV, is well under HSE06's, 1.57, so their edges may be other states than the real ones, or have other shapes."], "on_the_method": {"known_error": "We have no test on magnets or on bands as narrow as its electrons' and holes', whose masses depend strongly on the functional, and whose real carriers often hop as small polarons."}}, "run_times": {"this_property": ["r²SCAN single point with band energies, 6 runs (14 atoms, 128 k-points, spin-polarised): from 19 s (bands at 2 k-points) to 64 s (bands at 320 k-points) on 16 vCPUs (AMD EPYC), summing to 4.7 min.", "BoltzTraP2, band interpolation and Boltzmann transport (14 atoms, 16 bands, 489 irreducible k-points): 8 s on 4 vCPUs (AMD EPYC).", "Together these used 75 vCPU-minutes."]}}